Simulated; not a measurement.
{"property": "XPS core-level shifts at a defect", "host": "wurtzite GaN", "formula": "GaN", "space_group": "P6_3mc", "defect": "Al on a site of Ga next to Ge on a site of Ga", "symbol": "Al_Ga–Ge_Ga(+1)", "charge": 1, "series": ["Core-level shifts of Ge in wurtzite GaN", "Core-level shifts of Al in wurtzite GaN", "Core-level shifts of the host's atoms around a guest on a site of Ga next to Ge on a site of Ga in wurtzite GaN"], "method": "Every value is calculated by DFT, and not measured, in the plane-wave PAW program VASP 6.6.1. The cell has 156 sites, on a lattice from r²SCAN in our DFT code, with one mean-value k-point, a cutoff of 410 eV, a finer grid for the density than usual and the PAW files Al_GW, Ga_d_GW, Ge_d_GW and N. The start is the lowest state of this charge in an earlier search of many sites, shapes and spins, in r²SCAN and HSE06. Its relaxation is in the meta-GGA r²SCAN, as a closed shell. That state's bonds, charges and core levels are used to choose at most three atoms, within 5.5 Å of the defect. On that structure, r²SCAN, the screened hybrid HSE06 and the GGA PBEsol give each one's binding energy as the difference of two total energies (ΔSCF), without and with a whole core hole. Its electron leaves the cell, the valence electrons relax, and the atoms and the other core electrons are held. The hole has no spin, and there is no spin–orbit coupling. Such an energy holds a constant of the PAW file, so only its shift is given, from a reference in the same supercell. Our own code aligns each cell with the perfect one by its far atoms' core levels, and takes out the potential of a charged defect's images, as Kumagai and Oba's point charges (Phys. Rev. B 89, 195205) in the crystal's calculated static permittivity. Bader charges are from critic2, with the smooth valence density summed in the whole density's basins, so they can differ from all-electron ones. The warm-ups start from neutral atoms' density, which in a charged cell draws a harmless warning from VASP's mixer (BRMIX).", "definitions": "A positive shift is to a higher binding energy. It's that between two peaks of one sample, with one Fermi level, in the limit of few defects. A defect that moves the Fermi level also moves all the peaks together, which isn't counted. A charged defect's own potential is counted, with no screening by free carriers or by a nearby defect of the other sign. The initial-state part is from the Kohn–Sham core level in the ground state, and the screening part is the rest, which is negative where the electrons screen the hole better than at the reference. The final state is the one that an SCF with a closed shell reached, and there are no satellites, widths or intensities. Few atoms lie beside a dilute defect, so a shift doesn't show that its peak could be seen. A small v is a vacancy.", "lab_check": "This method missed its lab check, whose mark was a mean miss of 25%. On 36 shifts of a host's atom with one or two known bonds changed, r²SCAN's mean miss was 0.63 eV, or 56% of the measured shifts' mean size (59% in HSE06 and 52% in PBEsol). Of the 34 that were measured at 0.3 eV or more, it gave 33 the right sign and 1 almost no shift, but it gave the smaller shift of Si–H in silicon the wrong sign. All are lines of O, C, Si, Ge or As, so no metal's line was checked, and none was measured at a lone defect in a bulk crystal. They are of the same bond at a surface, at an interface or in a film, where its strain, screening and charge differ. Our shift was too large in 13 of the 14 where our defect was charged (mostly O–H), and too small in 15 of the 22 where it was neutral. On 6 shifts between two forms of a guest, mostly in heavily doped or implanted samples, r²SCAN's mean miss was 2.55 eV (89%), with every sign right. Most of that miss is from two shifts in SiO₂ between forms of opposite charge, which it made about 2.5 times too large.", "known_error": "In our tests in r²SCAN, a cell about twice as large moved 35 shifts at 16 charged defects by a mean 0.02 eV (1.5% of their mean size) and at most 0.08, and 12 shifts at 6 neutral ones by a mean 0.04 eV (6%) and at most 0.15, at a deep defect in silicon. A cutoff of 600 eV with harder PAW files for the light elements moved 20 shifts by a mean 0.01 eV (0.7%). Like atoms' core levels in the perfect cells differ by up to 0.04 eV, and mostly by under 0.01, so a shift of under 0.1 eV means little. Searching 61 defects again, with three times the random moves, found a lower state at 7 of their 183 stable charges (4%).", "notes": ["In our tests on a few gas molecules, the frozen core of this PAW file for Al put two Al 2p shifts a mean 0.15 eV (12%) off all-electron ΔSCF's in PySCF."], "lines": [{"line": "Ge 2p", "atom": "Ge1", "which": "the defect's own Ge", "neighbours_in_r²SCAN": "4 N at 1.88 to 1.89 Å", "Bader_charge_in_r²SCAN_e": 2.02, "against": "the line of Ge_Ga(+1) in the same crystal", "shift_eV": {"r²SCAN": 0.0, "HSE06": 0.0, "PBEsol": 0.0}, "agreement_between_methods": "The three methods agree that it's within 0.1 eV of zero. They span 0.00 eV.", "parts_in_r²SCAN_eV": {"initial_state": -0.01, "screening": 0.01}, "alignment_and_images_included_in_r²SCAN_eV": -0.01, "reference_sites_in_r²SCAN": [{"neighbours": "4 N at 1.88 to 1.89 Å", "Bader_charge_e": 2.03}]}, {"line": "Al 2p", "atom": "Al2", "which": "the defect's own Al", "neighbours_in_r²SCAN": "4 N at 1.88 to 1.94 Å", "Bader_charge_in_r²SCAN_e": 2.41, "against": "the line of Al_Ga(0) in the same crystal", "shift_eV": {"r²SCAN": 0.5, "HSE06": 0.51, "PBEsol": 0.49}, "agreement_between_methods": "The three methods agree on the sign. They span 0.02 eV, or 4% of their mean size.", "parts_in_r²SCAN_eV": {"initial_state": 0.5, "screening": 0.0}, "alignment_and_images_included_in_r²SCAN_eV": 0.31, "reference_sites_in_r²SCAN": [{"neighbours": "4 N at 1.89 to 1.90 Å", "Bader_charge_e": 2.41}]}, {"line": "N 1s", "atom": "N8", "which": "the N whose bonds the defect changes most, or one of several such, which is on or near a site of its own, 1.9 Å from the nearest part of the defect", "neighbours_in_r²SCAN": "1 Ge at 1.89 Å, 1 Al at 1.94 Å and 2 Ga at 2.00 Å", "Bader_charge_in_r²SCAN_e": -1.78, "against": "the line of N in the perfect crystal", "shift_eV": {"r²SCAN": 0.89, "HSE06": 0.91, "PBEsol": 0.83}, "agreement_between_methods": "The three methods agree on the sign. They span 0.08 eV, or 9% of their mean size.", "parts_in_r²SCAN_eV": {"initial_state": 0.81, "screening": 0.08}, "alignment_and_images_included_in_r²SCAN_eV": 0.31, "reference_sites_in_r²SCAN": [{"neighbours": "4 Ga at 1.95 Å", "Bader_charge_e": -1.61}]}], "structure_in_r²SCAN": {"shape": "One Ge lies on a 4-fold site of Ga, with 4 N at 1.88 to 1.89 Å. One Al lies on a 4-fold site of Ga, with 4 N at 1.88 to 1.94 Å. Those two atoms are 3.18 Å apart.", "largest_force_eV_per_Å": 0.03, "triplet_above_the_closed_shell_at_this_structure_and_k_point_eV": 3.13, "nearest_and_most_shifted_atoms": {"columns": "atom, x, y and z (Å from the defect's middle), Bader charge (e), and initial-state shift (eV; Al 2p, Ga 2p, Ge 2p and N 1s) from its own site in the perfect crystal, or for one of the defect's own atoms from its reference", "rows": ["Ge1 0.790 -0.456 1.302 +2.02 -0.01", "Al2 -0.790 0.456 -1.301 +2.41 +0.50", "N3 2.334 0.429 0.694 -1.61 +0.93", "N4 0.796 -2.237 0.694 -1.61 +0.93", "N5 0.754 -0.436 -1.903 -1.81 +0.20", "N6 -2.340 -0.433 -1.890 -1.81 +0.13", "N7 -0.796 2.244 -1.891 -1.81 +0.14", "N8 -0.739 0.427 0.640 -1.78 +0.81", "N9 0.793 -0.457 3.193 -1.61 +0.93", "Ga10 -2.384 -0.457 -3.860 +1.62 +0.28", "Ga11 -0.800 2.293 -3.861 +1.62 +0.28", "Ga12 0.790 -0.458 -3.875 +1.62 +0.30", "Ga13 2.373 0.457 -1.304 +1.62 +0.49", "Ga14 0.791 -2.285 -1.303 +1.62 +0.49", "Ga15 0.789 3.212 -1.283 +1.62 +0.31", "Ga16 -2.385 -2.290 -1.280 +1.62 +0.31", "Ga17 -2.395 -0.471 1.315 +1.62 +0.50", "Ga18 -0.791 2.311 1.315 +1.62 +0.50"]}, "references": {"Al_Ga(0)": "One Al lies on a 4-fold site of Ga, with 4 N at 1.89 to 1.90 Å.", "Ge_Ga(+1)": "One Ge lies on a 4-fold site of Ga, with 4 N at 1.88 to 1.89 Å."}, "primitive_cell_Å": ["3.1839 0.0000 0.0000", "-1.5920 2.7574 0.0000", "0.0000 0.0000 5.1846"], "supercell_matrix": [[3, -1, 1], [-2, -3, 2], [1, -2, -2]], "nearest_image_Å": 12.6}, "run_times": ["r²SCAN relaxation in VASP, with core levels and a triplet's single point, 3 runs (156 atoms): 876 to 1,264 s each on 16 vCPUs (AMD EPYC).", "r²SCAN relaxation of the perfect cell in VASP, with core levels (156 atoms): 701 s on 16 vCPUs (AMD EPYC).", "r²SCAN single point in VASP, and its Bader charges in critic2, 4 runs (156 atoms): 526 to 809 s each on 16 vCPUs (AMD EPYC).", "r²SCAN single points without a core hole and with each, in VASP, from a semilocal warm-up, 4 runs (156 atoms): 733 to 1,149 s each on 16 vCPUs (AMD EPYC).", "HSE06 single point without a core hole, in VASP, from a semilocal warm-up, 4 runs (156 atoms): 2,402 to 3,015 s each on 16 vCPUs (AMD EPYC, Intel Xeon).", "HSE06 single point with a core hole, in VASP, from a semilocal warm-up, 6 runs (156 atoms): 1,786 to 2,897 s each on 16 vCPUs (AMD EPYC, Intel Xeon).", "PBEsol single points without a core hole and with each, in VASP, from a semilocal warm-up, 4 runs (156 atoms): 486 to 1,241 s each on 16 vCPUs (AMD EPYC).", "PBEsol single point without a core hole, in VASP, from a semilocal warm-up (156 atoms): 181 s on 16 vCPUs (Intel Xeon)."]}